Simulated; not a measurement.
{"formula": "K3NpSe4", "space_group": "P2/c", "property": "relaxed structure and formation energy", "method": {"name": "r²SCAN+rVV10", "program": "dft", "known_error": "On compounds of Pa to Cm in our tests, with or without rVV10, it missed over 50 measured formation enthalpies by 0.07 to 0.08 eV per atom and 147 volumes by 2.2% on average."}, "notes": ["A learned potential took the relaxation's first steps, and DFT finished it. No distortion of lower symmetry was looked for, except any that an order of spins or orbitals brings, so the crystal may be unstable against one.", "The values with spin–orbit coupling rest on a further run, with no atom moved and the spins started along c. All the others leave it out. With Pa to Cm we haven't tested the coupling's effect on the formation energy against measurement, and it can differ much between functionals and between programs.", "The hull is built from a list of measured and predicted phases of these elements, in the same method. Most of those were relaxed by a learned potential and then loosely by DFT, which in a few left the potential's cell as it was.", "In our tests the cohesive energies of Th to Cm missed by up to 1 eV per atom.", "A label such as K1 counts that element's sites, in the structure's order.", "The formation energy is relative to bcc K, α-Np and trigonal Se.", "Our list of phases has no other structure of this formula, so none was compared.", "A partly filled 5f shell has several states in r²SCAN, and a calculation can end in one that is up to 0.1 eV per atom above the lowest, with another gap and another ranking of the magnetic orders.", "The moments on neptunium are the spins alone, without the orbital moment, which opposes the spin and is usually as large or larger. The real moments on neptunium, and their order, may be quite different, or they may vanish.", "Neptunium has no stable isotope, so this crystal is radioactive.", "r²SCAN+rVV10 can choose the wrong magnetic order, or give one to a crystal that really has none."], "values": {"formation_energy_eV_per_atom": -1.449, "energy_above_hull_meV_per_atom": 55, "cohesive_energy_eV_per_atom": 3.76, "band_gap_eV": 0.71, "gap_is_direct": false, "least_direct_gap_eV": 0.77, "density_g_per_cm3": 4.43, "volume_Å3_per_atom": 31.41, "magnetic_order": "antiferromagnetic", "kind_of_order_is_decided_in_this_method": true, "net_moment_μB_per_formula_unit": 0.0, "formation_energy_with_spin_orbit_eV_per_atom": -1.458, "band_gap_with_spin_orbit_eV": 0.64, "dimensions_of_bonding": 3, "is_polar": false, "nearest_neighbours_Å": {"Np–Se": 2.7, "K–Se": 3.15}, "neighbours": {"K1": "6 Se (2 at 3.17, 2 at 3.19 and 2 at 3.52 Å) [KSe₆ octahedron, uneven bonds, angles 76 to 105°]", "K2": "6 Se (2 at 3.15, 2 at 3.57 and 2 at 3.59 Å, the nearest two 161° apart) [KSe₆ octahedron, uneven bonds, angles 71 to 103°]", "K3": "6 Se (2 at 3.22, 2 at 3.23 and 2 at 3.25 Å) [KSe₆ octahedron, angles 74 to 106°]", "Np": "6 Se (2 at 2.70, 2 at 2.80 and 2 at 2.84 Å) [NpSe₆ octahedron, angles 81 to 94°]", "Se1": "1 Np at 2.70 Å and 5 K at 3.15 to 3.57 Å", "Se2": "2 Np at 2.80 and 2.84 Å (99° apart) and 4 K at 3.19 to 3.59 Å"}, "lowest_mixture_of_other_formulas": [{"formula": "K2NpSe3", "space_group": "C2/m", "share_of_atoms": 0.75, "formation_energy_eV_per_atom": -1.635, "structure_is_from": "Alexandria"}, {"formula": "K2Se2", "space_group": "P-62m", "share_of_atoms": 0.25, "formation_energy_eV_per_atom": -1.11, "structure_is_from": "the Materials Project"}], "energy_above_that_mixture_meV_per_atom": 55}, "structure": {"cell": {"a": 7.999, "b": 9.023, "c": 7.398, "beta": 109.75}, "sites": [["K", "2e", 0, 0.1157, 0.25], ["K", "2e", 0, 0.6125, 0.25], ["K", "2f", 0.5, 0.3851, 0.25], ["Np", "2f", 0.5, 0.8783, 0.25], ["Se", "4g", 0.2769, 0.3302, 0.5392], ["Se", "4g", 0.3033, 0.103, 0.9993]], "relaxed_in": "r²SCAN+rVV10", "before_relaxation": {"source": "a calculated one from the Alexandria database", "space_group": "P2/c", "cell": {"a": 8.115, "b": 9.154, "c": 7.513, "beta": 109.67}, "sites": [["K", "2e", 0, 0.1166, 0.25], ["K", "2e", 0, 0.6188, 0.25], ["K", "2f", 0.5, 0.3842, 0.25], ["Np", "2f", 0.5, 0.8811, 0.25], ["Se", "4g", 0.2801, 0.3263, 0.544], ["Se", "4g", 0.3059, 0.1001, 0.9988]]}}, "notes_on_the_results": {"notes": ["Through its 6 Se, Np shares edges with 2 Np. That count leaves out K.", "The relaxed crystal is itself among the listed phases, one from Alexandria.", "Its gap is called direct or indirect in the zone of the magnetic cell, which is twice as large as the crystal's primitive cell and folds its bands. r²SCAN puts the filled 5f levels of neptunium too high and the empty ones too low, so the real gap may be much wider than r²SCAN's."]}, "run_times": {"relaxation_and_ground_state": ["The learned potential PET-OMat, first guess at the structure, which DFT may not use (16 atoms): 9 s on 4 vCPUs (AMD EPYC).", "r²SCAN+rVV10 single point, 14 runs (spin-polarised): from 33 s (16 atoms, 40 k-points, light settings) to 15 min (32 atoms, 20 k-points, light settings) on 16 vCPUs (Intel Xeon), summing to 57 min.", "r²SCAN+rVV10 single point (16 atoms, 40 k-points, light settings): 79 s on 4 vCPUs (Intel Xeon).", "r²SCAN+rVV10 single point (64 atoms, 12 k-points, spin-polarised, light settings): 17 min on 32 vCPUs (Intel Xeon).", "r²SCAN+rVV10 relaxation (16 atoms, 40 k-points, spin-polarised, 6 steps): 4.7 min on 16 vCPUs (Intel Xeon).", "r²SCAN+rVV10 single point with band energies, 3 runs (32 atoms, spin-polarised): from 2.0 min (18 k-points, bands at 12 k-points) to 4.8 min (45 k-points, bands at 71 k-points) on 16 vCPUs (Intel Xeon), summing to 10 min.", "r²SCAN+rVV10+SOC single point with band energies (32 atoms, 18 k-points, bands at 12 k-points): 34 min on 16 vCPUs (Intel Xeon).", "Together these used 37 vCPU-hours."]}}